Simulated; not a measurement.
{"title": "Selective deposition: H₂ [hydrogen] on what Mo(MeCp)(CO)₂(NO) [dicarbonyl(methylcyclopentadienyl)(nitrosyl)molybdenum] leaves on AlN(0001), with NH₂ on three in four of the top Al atoms and NH₃ on the rest", "notation": "A star marks what is bound to the surface. MeCp is methylcyclopentadienyl, CO is carbonyl and NO is nitrosyl. Where an atom is called the face's, it may be the fragment's.", "series": [{"series": "Selective deposition: H₂ [hydrogen] on what Mo(MeCp)(CO)₂(NO) [dicarbonyl(methylcyclopentadienyl)(nitrosyl)molybdenum] leaves on each surface", "what_changes": "the surface"}, {"series": "Selective deposition: H₂ [hydrogen] on what each precursor leaves on AlN(0001), with NH₂ on three in four of the top Al atoms and NH₃ on the rest", "what_changes": "the precursor"}, {"series": "Selective deposition: each co-reactant on what Mo(MeCp)(CO)₂(NO) [dicarbonyl(methylcyclopentadienyl)(nitrosyl)molybdenum] leaves on AlN(0001), with NH₂ on three in four of the top Al atoms and NH₃ on the rest", "what_changes": "the co-reactant"}], "method": {"slab": "The slab was cut from the bulk crystal, with 4 bilayers, and H on three in four of the back's N atoms, which fills its bands. The lowest 2 bilayers and those H are held. The best arrangements from annealing with the learned potential PET-MAD-S were at most 0.01 eV lower in DFT. It carries the product of the fastest first reaction that was found, Mo(MeCp)(CO)₂(NO) → Mo(MeCp)(CO)(NO)* + CO. For this record DFT relaxed all but the 57 held atoms of the slab's 162 (Al₄₈MoC₇H₄₃N₆₁O₂), in a periodic cell of 10.75 by 10.75 Å at 120° (1.00 nm²) that is 32.5 Å high.", "dft": "Plane-wave PAW DFT, with a cutoff of 540 eV (around which the plane waves fade out), the Γ point alone, Gaussian smearing of 0.01 eV and a dipole correction. Each gas is one molecule in a box, at the same cutoff. Structures were converged on r²SCAN+rVV10's own forces, to 0.03 eV/Å unless a doubt says otherwise, by our optimiser, in which a learned potential only chooses the next point. Each energy is then a single point with a search for lower electronic states, magnetic ones included. The values in HSE06-D3(BJ), optB88-vdW, rev-vdW-DF2 and ωB97M-V are such single points on r²SCAN+rVV10's structures, and not those methods' own minima or saddles. ωB97M-V was run only where r²SCAN+rVV10 gives the slab a gap of over 1.2 eV in all the states concerned.", "search_for_poses": "The bound state is the lowest unreacted one that the searches for reactions met, so only places near the reacting sites were tried.", "search_for_reactions": "The sorts of reaction were chosen by rule, from the molecule's groups and the face's sites. Each was searched with the potential PET-MAD (PET-MAD-S 1.6, learned from r²SCAN without spin), with D3(BJ) added, from many docked starts at a few sites of each kind, by climbing from half-made bonds and by driving them. A second search with a learned potential proposed further paths. DFT followed the likeliest paths of the likeliest sorts, going by their tops and by how firmly their products are held. A product is its own path's, and a lower one may lie at another site. A saddle has a negative curvature in DFT, and was followed down on both sides. No barrier was searched for between the gas, the bound state and a path's own start. A lower path, or another reaction altogether, may exist.", "warnings": "The optimiser's points go through the program's interface for dynamics, which can warn of a trajectory's energy whenever the search jumps to an unrelated structure. A real change of electronic state at a given structure shows against its single point, and is then listed as a doubt.", "states": "All of these are r²SCAN+rVV10's, unless a key names another method. An atom's number is its place in the cell, and a bonded neighbour is any atom within about 1.3 times the sum of the covalent radii, which at a saddle can be a mere contact. Energies count from the surface before the step, with any arriving gas far away. An imaginary wavenumber is from DFT's curvature along a direction that the optimiser's model gave, so its size is a lower limit. A slab's gap and edges are those of the whole thin slab at its k-points, surface states and underside included, so they aren't the material's own. Where a molecule has no bound empty level, its LUMO is a state of its box. The dipole is the whole cell's, and is positive where its positive end is on top. Lists of vibrations hold the other atoms still, and so can give a smaller imaginary one. Positions are those of the molecule and the atoms that hold it, with the vacuum along +z."}, "known_errors": ["This method's transition states missed our check against measurements: r²SCAN+rVV10 put 18 of 19, mostly of small molecules on silicon and metals, lower against the gas than experiments do, and was off by 0.38 eV on average (76% of their mean size, or 3.7 decades in a rate at 250 °C), and rev-vdW-DF2 by 0.30 eV (59%). A second check judged r²SCAN+rVV10's mean errors by pass marks that we fixed beforehand. Its measurements are mostly of small molecules, and its desorptions mostly of weakly bound ones, near 200 K. The 55 free-energy barriers to desorption from metals were 22% off, mostly too high, which passes, but is no better than guessing one value for all (rev-vdW-DF2 was 30% off, mostly too low, and misses). Without Au and Ag r²SCAN+rVV10's error is 32%, which would miss. The 31 on bare oxides and graphite were 18% off, which passes (rev-vdW-DF2 was 29% off, and misses). The 20 prefactors of desorption were 1.5 decades off, mostly too high, which only just passes, but is no better than guessing one value for all. The 16 free-energy barriers to a first reaction on metals were 26% off, mostly too low, which misses (rev-vdW-DF2 was 26% off, mostly too low, and misses). The 14 free-energy barriers to a layer's decomposition on metals were 51% off, mostly too high, which misses, and is no better than guessing one value for all (rev-vdW-DF2 was 50% off, and misses). The worst was four times too high, in a perfect layer that left its fragments no free site, and 3 more layers gave no value. The 10 chances that a precursor reacts at a collision were 4.2 decades off, too high in 8, which misses, and is no better than guessing one value for all (rev-vdW-DF2 was 4.0 decades off, too high in 8, and misses). About half of those references are our estimates from the dose that saturates a face, whereas the calculation is for its best site. The 12 chances that H₂ or CH₄ reacts at a collision with a metal were 1.6 decades off, too high in 12, which passes (rev-vdW-DF2 was 1.0 decades off, too high in 10, and passes). The 43 full layers' densities were 27% off, which misses. On metals the outcome was right for 42 of 43 molecules that react on heating, and 18 of 27 that leave whole, which misses. Another 5 of its slowest cases hadn't ended. No rate was checked for a precursor of Mo, Ru or Hf, on a native oxide, or for any precursor on a layer.", "In r²SCAN+rVV10, 39 bound states moved by 0.02 eV on average (1% of the binding), and by 0.2 eV at most. The tops of 34 fastest reactions moved by 0.11 eV (11% of the barrier): four were lower by 0.1 to 0.5 eV, and three were higher, the worst by 0.8 and 1.2 eV. Once a slower reaction's top fell by 0.5 eV, which made it the fastest. Both searches share their potentials and their rules for sites, so they can miss the same path.", "Outside the rates, energies are electronic ones, extrapolated to no smearing, with no zero-point, thermal or entropy terms and no spin–orbit coupling. They hold for this slab and coverage, and the slab's size wasn't varied for this case.", "The face is one ideal slab, without steps, defects or impurities other than any that its description names, and it carries one such molecule in each cell.", "These are calculated steps on ideal slabs, and no forecast of whether or where a film grows, even where the methods agree. A rule that we built on such steps called 22 of 50 published cases of selective deposition rightly (44%), where always saying “no selectivity” gets 25."], "doubts": ["Some of these results are doubtful; see the notes after them."], "binding": {"value": {"quantity": "adsorption energy, which is negative where it binds. With its sign turned it's the barrier to desorption, if none lies in the way of adsorption", "eV": {"r²SCAN+rVV10": -0.1, "HSE06-D3(BJ)": -0.14, "optB88-vdW": -0.15, "rev-vdW-DF2": -0.1, "ωB97M-V": -0.13}, "agreement": "The slab's 5 methods with dispersion agree on the sign, and span 0.05 eV, about a value near zero."}, "held_by": "no bond or hydrogen bond, going by distances", "shortest_distances_Å": {"its H to the face's O": 2.86}, "states": {"the surface alone": {"bonded_neighbours_Å": {"H135": "N133 1.01", "O160": "C159 1.17"}, "bader_charges_e": {"H135": 0.35, "O160": -1.22}, "gap_eV": {"r²SCAN+rVV10": 1.51, "HSE06-D3(BJ)": 1.94}, "band_edges_from_the_vacuum_eV": {"r²SCAN+rVV10": {"highest_filled": -4.41, "lowest_empty": -2.9}, "HSE06-D3(BJ)": {"highest_filled": -4.91, "lowest_empty": -2.97}}, "dipole_e_Å": -1.17}, "the free molecule": {"bonded_neighbours_Å": {"H163": "H164 0.74", "H164": "H163 0.74"}, "bader_charges_e": {"H163": 0.0, "H164": 0.0}, "homo_lumo_gap_eV": {"r²SCAN+rVV10": 10.91, "HSE06-D3(BJ)": 11.49}}, "the bound molecule": {"bonded_neighbours_Å": {"H135": "N133 1.01", "O160": "C159 1.17", "H163": "H164 0.74", "H164": "H163 0.74"}, "bader_charges_e": {"H135": 0.35, "O160": -1.22, "H163": 0.0, "H164": 0.0, "sum over the atoms from the gas": 0.0}, "gap_eV": {"r²SCAN+rVV10": 1.46, "HSE06-D3(BJ)": 1.87}, "dipole_e_Å": -1.19}}, "vibrations": {"method": "r²SCAN+rVV10, harmonic, with imaginary wavenumbers written as negative", "moving_atoms": "H2", "zero_point_energy_less_the_reactants_eV": 0.05, "wavenumbers_per_cm": [4386, 299, 221, 164, 86, 70]}, "positions_Å": "N133 -3.73 0.03 16.93; H135 -3.54 0.86 17.47; C159 0.62 1.63 19.58; O160 -0.22 2.39 19.87; H163 -3.02 1.80 19.93; H164 -3.76 1.72 19.90"}, "reactions": [{"sort": "displacement of the whole fragment from the face", "equation": "Mo(MeCp)(CO)(NO)* + H₂ → Mo(MeCp)(CO)(NO)(H₂), which leaves the face", "reacting_bonds": {"where_the_path's_search_began": "at the grafted Mo", "bonds_to_form": ["Mo145–H164"], "bonds_to_break": ["Mo145–N113"], "pairs_that_the_search_drew_together": ["Mo145–H163"], "bonds_free_to_break_or_stay": ["H163–H164"]}, "outcome": "One saddle was found on the path. DFT relaxed another start at this site to a minimum with the by-product still adsorbed, and that gives the products on the surface. No way to it was joined.", "values": [{"quantity": "barrier, from the bound molecule to the highest saddle", "eV": {"r²SCAN+rVV10": 0.85, "HSE06-D3(BJ)": 0.91, "optB88-vdW": 0.88, "rev-vdW-DF2": 0.84, "ωB97M-V": 0.89}, "agreement": "The slab's 5 methods with dispersion span 0.07 eV, or 8% of r²SCAN+rVV10's value."}, {"quantity": "energy of the highest saddle, from the reactants apart", "eV": {"r²SCAN+rVV10": 0.75, "HSE06-D3(BJ)": 0.77, "optB88-vdW": 0.73, "rev-vdW-DF2": 0.74, "ωB97M-V": 0.76}, "agreement": "The slab's 5 methods with dispersion agree on the sign, and span 0.04 eV, or 5% of r²SCAN+rVV10's value."}, {"quantity": "reaction energy with all the products on the surface, from the reactants apart", "eV": {"r²SCAN+rVV10": -0.13, "HSE06-D3(BJ)": -0.13, "optB88-vdW": -0.1, "rev-vdW-DF2": -0.12, "ωB97M-V": -0.09}, "agreement": "The slab's 5 methods with dispersion agree on the sign, and span 0.04 eV, or 31% of r²SCAN+rVV10's value."}, {"quantity": "reaction energy with the by-product in the gas, from the reactants apart", "eV": {"r²SCAN+rVV10": 0.58, "HSE06-D3(BJ)": 0.6, "optB88-vdW": 0.73, "rev-vdW-DF2": 0.48, "ωB97M-V": 0.67}, "agreement": "The slab's 5 methods with dispersion agree on the sign, and span 0.25 eV, or 43% of r²SCAN+rVV10's value."}, {"quantity": "desorption energy of the by-product, which includes the surface's relaxation afterwards, with no barrier searched for", "eV": {"r²SCAN+rVV10": 0.71, "HSE06-D3(BJ)": 0.74, "optB88-vdW": 0.83, "rev-vdW-DF2": 0.6, "ωB97M-V": 0.76}, "agreement": "The slab's 5 methods with dispersion agree on the sign, and span 0.23 eV, or 32% of r²SCAN+rVV10's value."}], "notes": ["Where two minima follow each other on the path, the saddle between them wasn't located. They can differ in conformation or in bonding."], "states": [{"state": "the path's start", "is": "a minimum", "energy_eV": -0.1, "lengths_Å": {"Mo145–H164": 5.17, "Mo145–N113": 2.4, "Mo145–H163": 5.29, "H163–H164": 0.74}, "bonded_neighbours_Å": {"N113": "H114 1.02, H115 1.04, Al87 1.96, Mo145 2.40", "Mo145": "N161 1.79, N113 2.40, C159 1.94, C151 2.29, C146 2.31, C150 2.37, C147 2.42, C149 2.44", "H163": "H164 0.74", "H164": "H163 0.74"}, "bader_charges_e": {"N113": -1.55, "Mo145": 1.49, "H163": 0.0, "H164": 0.0, "sum over the atoms from the gas": 0.0}, "gap_eV": {"r²SCAN+rVV10": 1.46, "HSE06-D3(BJ)": 1.87}, "dipole_e_Å": -1.19}, {"state": "intermediate 1", "is": "a minimum", "energy_eV": -0.09, "lengths_Å": {"Mo145–H164": 5.98, "Mo145–N113": 2.41, "Mo145–H163": 5.27, "H163–H164": 0.74}}, {"state": "the saddle", "is": "a saddle", "energy_eV": 0.75, "lengths_Å": {"Mo145–H164": 2.19, "Mo145–N113": 3.08, "Mo145–H163": 2.36, "H163–H164": 0.77}, "angles_deg": {"N113–Mo145–H164": 62, "H163–H164–Mo145": 93}, "imaginary_wavenumber_per_cm": 138, "bonded_neighbours_Å": {"N113": "H114 1.02, H115 1.02, Al87 1.89", "Mo145": "N161 1.79, C159 1.95, C146 2.27, C151 2.28, C150 2.38, C147 2.39, C149 2.41", "H163": "H164 0.77", "H164": "H163 0.77"}, "bader_charges_e": {"N113": -1.54, "Mo145": 1.45, "H163": 0.0, "H164": -0.03}, "gap_eV": {"r²SCAN+rVV10": 1.88, "HSE06-D3(BJ)": 2.3}, "dipole_e_Å": -0.97}, {"state": "intermediate 2", "is": "a minimum", "energy_eV": -0.04, "lengths_Å": {"Mo145–H164": 1.8, "Mo145–N113": 4.35, "Mo145–H163": 1.79, "H163–H164": 0.91}}, {"state": "the path's end", "is": "a minimum", "energy_eV": -0.02, "lengths_Å": {"Mo145–H164": 1.81, "Mo145–N113": 4.08, "Mo145–H163": 1.79, "H163–H164": 0.91}, "bonded_neighbours_Å": {"N113": "H114 1.01, H115 1.02, Al87 1.86", "Mo145": "H163 1.79, H164 1.81, N161 1.80, C159 1.97, C151 2.33, C150 2.33, C149 2.38, C146 2.39, C147 2.42", "H163": "H164 0.91, Mo145 1.79", "H164": "H163 0.91, Mo145 1.81"}, "bader_charges_e": {"N113": -1.52, "Mo145": 1.44, "H163": -0.08, "H164": -0.07}, "gap_eV": {"r²SCAN+rVV10": 2.84, "HSE06-D3(BJ)": 3.35}, "dipole_e_Å": -0.91}, {"state": "the surface after the step", "is": "a minimum", "bonded_neighbours_Å": {"N113": "H114 1.01, H115 1.02, Al87 1.87"}, "bader_charges_e": {"N113": -1.53}, "gap_eV": {"r²SCAN+rVV10": 2.89, "HSE06-D3(BJ)": 3.47}, "band_edges_from_the_vacuum_eV": {"r²SCAN+rVV10": {"highest_filled": -5.23, "lowest_empty": -2.34}, "HSE06-D3(BJ)": {"highest_filled": -5.87, "lowest_empty": -2.4}}, "dipole_e_Å": -0.85}, {"state": "the leaving gas", "is": "a molecule of MoC₇H₉NO₂", "lengths_Å": {"Mo145–H164": 1.8, "Mo145–H163": 1.78, "H163–H164": 0.92}, "bonded_neighbours_Å": {"Mo145": "H163 1.78, H164 1.80, N161 1.80, C159 1.97, C146 2.35, C151 2.36, C150 2.36, C149 2.37, C147 2.38", "H163": "H164 0.92, Mo145 1.78", "H164": "H163 0.92, Mo145 1.80"}, "bader_charges_e": {"Mo145": 1.42, "H163": -0.09, "H164": -0.06}, "homo_lumo_gap_eV": {"r²SCAN+rVV10": 3.27, "HSE06-D3(BJ)": 4.11}}, {"state": "the products together on the surface", "bonded_neighbours_Å": {"N113": "H114 1.02, H115 1.02, Al87 1.87", "Mo145": "H163 1.78, H164 1.80, N161 1.80, C159 1.97, C150 2.35, C151 2.35, C149 2.36, C146 2.37, C147 2.39", "H163": "H164 0.92, Mo145 1.78", "H164": "H163 0.92, Mo145 1.80"}, "bader_charges_e": {"N113": -1.53, "Mo145": 1.44, "H163": -0.09, "H164": -0.06}, "gap_eV": {"r²SCAN+rVV10": 2.64, "HSE06-D3(BJ)": 3.43}, "dipole_e_Å": -0.51}], "vibrations_at_its_top": {"method": "r²SCAN+rVV10, harmonic, with imaginary wavenumbers written as negative", "moving_atoms": "C7H11MoN2O2", "zero_point_energy_less_the_reactants_eV": 0.1, "wavenumbers_per_cm": [3922, 3490, 3331, 3229, 3223, 3209, 3193, 3105, 3074, 3013, 1953, 1646, 1617, 1506, 1495, 1479, 1425, 1407, 1392, 1363, 1254, 1250, 1073, 1056, 1047, 1042, 989, 935, 920, 896, 891, 857, 854, 837, 795, 788, 651, 638, 637, 623, 613, 584, 580, 571, 554, 503, 495, 480, 434, 384, 366, 349, 325, 310, 299, 294, 188, 149, 144, 102, 98, 91, 69, 46, 40, 31, 25, 14, -214]}, "positions_Å": {"the saddle": "Al87 1.80 0.01 15.06; N113 1.84 0.01 16.95; H114 1.74 -0.96 17.22; H115 0.95 0.44 17.22; Mo145 2.32 0.28 19.98; C146 2.97 -0.25 22.09; C147 2.57 -1.51 21.54; C148 1.46 -2.38 22.03; C149 3.46 -1.79 20.47; C150 4.43 -0.76 20.37; C151 4.11 0.21 21.38; H152 2.52 0.23 22.95; H153 0.66 -1.80 22.47; H154 1.83 -3.08 22.79; H155 1.04 -2.99 21.22; H156 3.41 -2.65 19.82; H157 5.24 -0.71 19.66; H158 4.65 1.12 21.56; C159 0.64 1.00 20.67; O160 -0.28 1.45 21.21; N161 2.89 1.91 19.52; O162 3.48 2.96 19.47; H163 1.23 -1.55 18.98; H164 0.73 -1.08 19.32", "the surface after the step": "Al87 1.80 0.00 15.06; N113 1.88 0.10 16.92; H114 1.85 -0.80 17.40; H115 1.03 0.57 17.24"}}, {"sort": "transfer of its hydrogen to the fragment's MeCp", "equation": "Mo(MeCp)(CO)(NO)* + H₂ → MoH(CO)(NO)* + MeCpH", "outcome": "All the structures that it had calculated, on any proposed path, were then linked to their near neighbours. The top that is given is the highest structure on the lowest such chain from the whole molecule to a product of this sort, perhaps at another site. That product lies at about +1.0 eV in r²SCAN+rVV10, but the products that are given are the first search's. Any doubts or notes on a saddle or a path are the first search's.", "doubts": ["Its top is the highest structure on the lowest way through all that DFT's search calculated, and may be no true saddle.", "Some of these results are doubtful; see the notes after them."], "reference": "Its energies count from another form of the surface, 0.03 eV below the prepared one in r²SCAN+rVV10, unlike the binding's. A barrier from the bound molecule, and the rates, take each state from its own form of the surface, and the plain difference of the two states' energies is 0.03 eV smaller.", "values": [{"quantity": "barrier, from the bound molecule to the approximate top", "eV": {"r²SCAN+rVV10": 1.14, "HSE06-D3(BJ)": 1.25, "optB88-vdW": 1.18, "rev-vdW-DF2": 1.08}, "agreement": "The slab's 4 methods with dispersion span 0.17 eV, or 15% of r²SCAN+rVV10's value."}, {"quantity": "energy of the approximate top, from the reactants apart", "eV": {"r²SCAN+rVV10": 1.04, "HSE06-D3(BJ)": 1.12, "optB88-vdW": 1.03, "rev-vdW-DF2": 0.97}, "agreement": "The slab's 4 methods with dispersion agree on the sign, and span 0.15 eV, or 14% of r²SCAN+rVV10's value."}, {"quantity": "reaction energy with all the products on the surface, from the reactants apart", "eV": {"r²SCAN+rVV10": 0.99, "HSE06-D3(BJ)": 1.07, "optB88-vdW": 0.97, "rev-vdW-DF2": 0.94}, "agreement": "The slab's 4 methods with dispersion agree on the sign, and span 0.13 eV, or 13% of r²SCAN+rVV10's value."}, {"quantity": "reaction energy with the by-product in the gas, from the reactants apart", "eV": {"r²SCAN+rVV10": 1.75, "HSE06-D3(BJ)": 1.52, "optB88-vdW": 1.82, "rev-vdW-DF2": 1.73}, "agreement": "The slab's 4 methods with dispersion agree on the sign, and span 0.30 eV, or 17% of r²SCAN+rVV10's value."}, {"quantity": "desorption energy of the by-product, which includes the surface's relaxation afterwards, with no barrier searched for", "eV": {"r²SCAN+rVV10": 0.76, "HSE06-D3(BJ)": 0.45, "optB88-vdW": 0.86, "rev-vdW-DF2": 0.8}, "agreement": "The slab's 4 methods with dispersion agree on the sign, and span 0.41 eV, or 54% of r²SCAN+rVV10's value."}], "notes": ["HSE06-D3(BJ)'s values are less sure, since the program warned of saddle 1 and the surface after the step (dispersion reference change)."], "states": [{"state": "the approximate top", "lengths_Å": {"H164–C146": 1.41, "Mo145–H163": 1.69, "H163–H164": 1.86, "Mo145–C146": 2.26, "Mo145–C147": 2.34, "Mo145–C149": 2.38, "Mo145–C150": 2.37, "Mo145–C151": 2.32}, "bonded_neighbours_Å": {"Mo145": "H163 1.69, H164 1.80, N161 1.82, C159 1.97, C146 2.26, C151 2.32, C147 2.34, C150 2.37, C149 2.38", "C146": "H152 1.08, C151 1.47, C147 1.48, Mo145 2.26", "C147": "C149 1.41, C146 1.48, C148 1.49, Mo145 2.34", "C149": "H156 1.08, C147 1.41, C150 1.43, Mo145 2.38", "C150": "H157 1.08, C151 1.40, C149 1.43, Mo145 2.37", "C151": "H158 1.08, C150 1.40, C146 1.47, Mo145 2.32", "H163": "Mo145 1.69", "H164": "Mo145 1.80"}, "bader_charges_e": {"Mo145": 1.43, "C146": -0.13, "C147": -0.12, "C149": -0.12, "C150": -0.12, "C151": -0.14, "H163": -0.28, "H164": -0.04}, "gap_eV": {"r²SCAN+rVV10": 2.48, "HSE06-D3(BJ)": 3.21}, "dipole_e_Å": -0.61}, {"state": "the path's end", "is": "a minimum", "energy_eV": 0.99, "lengths_Å": {"H164–C146": 1.18, "Mo145–H163": 1.7, "H163–H164": 2.15, "Mo145–C146": 2.31, "Mo145–C147": 2.34, "Mo145–C149": 2.4, "Mo145–C150": 2.38, "Mo145–C151": 2.31}, "bonded_neighbours_Å": {"Mo145": "H163 1.70, H164 2.03, N161 1.80, C159 1.97, C146 2.31, C151 2.31, C147 2.34, C150 2.38, C149 2.40", "C146": "H152 1.09, H164 1.18, C151 1.50, C147 1.51, Mo145 2.31", "C147": "C149 1.40, C148 1.49, C146 1.51, Mo145 2.34", "C149": "H156 1.08, C147 1.40, C150 1.43, Mo145 2.40", "C150": "H157 1.08, C151 1.39, C149 1.43, Mo145 2.38", "C151": "H158 1.08, C150 1.39, C146 1.50, Mo145 2.31", "H163": "Mo145 1.70", "H164": "C146 1.18, Mo145 2.03"}, "bader_charges_e": {"Mo145": 1.43, "C146": -0.11, "C147": -0.13, "C149": -0.1, "C150": -0.1, "C151": -0.15, "H163": -0.33, "H164": 0.0}, "gap_eV": {"r²SCAN+rVV10": 2.36, "HSE06-D3(BJ)": 3.1}, "dipole_e_Å": -0.6, "other_bonds_since_the_reactants": "Mo145–H164 formed, and N113–Mo145 parted"}, {"state": "the surface after the step", "is": "a minimum", "lengths_Å": {"Mo145–H163": 1.71}, "bonded_neighbours_Å": {"Mo145": "H163 1.71, H124 2.06, N161 1.79, N113 2.26, N110 2.33, N122 2.64, C159 1.94", "H163": "Mo145 1.71"}, "bader_charges_e": {"Mo145": 1.44, "H163": -0.38}, "gap_eV": {"r²SCAN+rVV10": 0.58, "HSE06-D3(BJ)": 1.01}, "band_edges_from_the_vacuum_eV": {"r²SCAN+rVV10": {"highest_filled": -5.23, "lowest_empty": -4.65}, "HSE06-D3(BJ)": {"highest_filled": -5.77, "lowest_empty": -4.76}}, "dipole_e_Å": -2.13, "other_bonds_since_the_reactants": "N110–Mo145, N122–Mo145 and H124–Mo145 formed"}], "notes_on_the_results": {"doubts": ["A stretch of that way, between two like minima, has no located saddle, and a higher one may lie there.", "At its path's end the fragment's metal has lost its last bond to the face, which the equation doesn't show."]}}], "rates": {"about": "Rates are by transition-state theory, from each named method's energies on r²SCAN+rVV10's structures, with a value for each temperature. The spread is the range of the methods' logarithms. rev-vdW-DF2 and optB88-vdW are close kin, so their agreement shows little. Gases are ideal, with their translation, rigid rotation, symmetry number and spin. Calculated vibrations are r²SCAN+rVV10's harmonic ones, of the whole molecule and of the surface's light atoms that it engages. A small imaginary one counts as real, and any under 50 cm⁻¹ is raised to that. Every site is taken to cover 0.2 nm², to match the calculated one, to ignore its neighbours and to trap each molecule that strikes it while it's empty. Desorption follows from that by detailed balance. “At once” marks a constant over kT/h, about 10¹³ s⁻¹, where this theory fails and no spread is given. A reaction's rate is how fast an unreacted site is converted for good, if that were its only reaction. A product can fall back until its by-product leaves, or until a further step uses it up, which is assumed to take a second. Only the time that a site spends unreacted is counted, so a rate can exceed that step's. The rate includes the wait for a molecule, so it can't exceed the collisions, and methods that all reach that limit may still differ on the barrier. Tunnelling, other conformers and a weakly bound molecule's free gliding are left out, so the spread isn't the whole error. These are single steps on an ideal face, and not rates of growth.", "celsius": [150, 250, 350, 450], "gas_pressure_Pa": 10, "log10_collisions_with_a_site_per_second": [5.3, 5.2, 5.2, 5.1], "the_whole_molecule": {"vibrations": "calculated", "entropy_of_adsorption_J_per_mol_K_at_250_C_and_1_bar": -67, "desorption": {"log10_prefactor_per_second_at_250_C": 12.5, "arrhenius_activation_energy_eV_at_250_C": {"r²SCAN+rVV10": 0.0, "rev-vdW-DF2": 0.01, "optB88-vdW": 0.06, "HSE06-D3(BJ)": 0.04, "ωB97M-V": 0.03}, "log10_rate_constant_per_second": {"r²SCAN+rVV10": [12.4, 12.4, 12.4, 12.4], "rev-vdW-DF2": [12.3, 12.4, 12.4, 12.3], "optB88-vdW": [11.8, 11.9, 12.0, 12.0], "HSE06-D3(BJ)": [11.9, 12.1, 12.1, 12.1], "ωB97M-V": [12.1, 12.1, 12.2, 12.2], "spread": [0.6, 0.5, 0.4, 0.4]}}, "log10_share_of_sites_taken_if_it_did_not_react": {"r²SCAN+rVV10": [-7.2, -7.2, -7.3, -7.3], "rev-vdW-DF2": [-7.1, -7.1, -7.2, -7.2], "optB88-vdW": [-6.5, -6.7, -6.8, -6.9], "HSE06-D3(BJ)": [-6.7, -6.8, -6.9, -7.0], "ωB97M-V": [-6.8, -6.9, -7.0, -7.1], "spread": [0.7, 0.5, 0.5, 0.4]}}, "reactions": [{"equation": "Mo(MeCp)(CO)(NO)* + H₂ → Mo(MeCp)(CO)(NO)(H₂), which leaves the face", "vibrations": "calculated", "over_its_transition_state_from_the_bound_molecule": {"log10_prefactor_per_second_at_250_C": 11.2, "arrhenius_activation_energy_eV_at_250_C": {"r²SCAN+rVV10": 0.86, "rev-vdW-DF2": 0.85, "optB88-vdW": 0.88, "HSE06-D3(BJ)": 0.91, "ωB97M-V": 0.89}, "log10_rate_constant_per_second": {"r²SCAN+rVV10": [1.0, 2.9, 4.3, 5.2], "rev-vdW-DF2": [1.0, 3.0, 4.3, 5.2], "optB88-vdW": [0.6, 2.7, 4.0, 5.0], "HSE06-D3(BJ)": [0.3, 2.4, 3.8, 4.8], "ωB97M-V": [0.6, 2.6, 4.0, 5.0], "spread": [0.7, 0.6, 0.5, 0.4]}}, "log10_reverse_rate_constant_per_second": {"r²SCAN+rVV10": [2.6, 4.7, 6.0, 7.0], "rev-vdW-DF2": [2.9, 4.9, 6.2, 7.2], "optB88-vdW": [3.3, 5.2, 6.5, 7.5], "HSE06-D3(BJ)": [2.4, 4.5, 5.9, 6.9], "ωB97M-V": [3.0, 5.0, 6.3, 7.3], "spread": [0.9, 0.7, 0.6, 0.6]}, "desorption_of_its_by_product": {"log10_prefactor_per_second_at_250_C": 17.6, "arrhenius_activation_energy_eV_at_250_C": {"r²SCAN+rVV10": 0.6, "rev-vdW-DF2": 0.49, "optB88-vdW": 0.72, "HSE06-D3(BJ)": 0.63, "ωB97M-V": 0.66}, "log10_rate_constant_per_second": {"r²SCAN+rVV10": [10.5, 11.9, 12.8, "at once"], "rev-vdW-DF2": [11.7, 12.9, "at once", "at once"], "optB88-vdW": [9.0, 10.7, 11.8, 12.6], "HSE06-D3(BJ)": [10.1, 11.6, 12.5, "at once"], "ωB97M-V": [9.8, 11.3, 12.3, 13.0], "spread": [2.7, 2.2, null, null]}}, "log10_chance_that_a_colliding_molecule_reacts_before_it_leaves": {"r²SCAN+rVV10": [-11.4, -9.5, -8.2, -7.2], "rev-vdW-DF2": [-11.3, -9.4, -8.1, -7.1], "optB88-vdW": [-11.1, -9.2, -8.0, -7.0], "HSE06-D3(BJ)": [-11.6, -9.7, -8.3, -7.3], "ωB97M-V": [-11.5, -9.6, -8.2, -7.2], "spread": [0.5, 0.5, 0.3, 0.3]}, "log10_rate_per_site_per_second_if_it_were_the_only_reaction": {"r²SCAN+rVV10": [-6.2, -4.3, -3.0, -2.1], "rev-vdW-DF2": [-6.0, -4.2, -2.9, -2.0], "optB88-vdW": [-5.9, -4.0, -2.8, -1.9], "HSE06-D3(BJ)": [-6.4, -4.4, -3.1, -2.2], "ωB97M-V": [-6.2, -4.3, -3.0, -2.1], "spread": [0.5, 0.4, 0.3, 0.3]}}, {"equation": "Mo(MeCp)(CO)(NO)* + H₂ → MoH(CO)(NO)* + MeCpH", "note": "An approximate top stands in for its transition state, so its rate is rough.", "vibrations": "calculated", "over_its_transition_state_from_the_bound_molecule": {"log10_prefactor_per_second_at_250_C": 9.8, "log10_rate_constant_per_second": {"r²SCAN+rVV10": [-3.3, -0.8, 0.9, 2.1], "rev-vdW-DF2": [-2.5, -0.2, 1.4, 2.6], "optB88-vdW": [-3.8, -1.2, 0.6, 1.8], "HSE06-D3(BJ)": [-4.6, -1.9, 0.0, 1.3], "spread": [2.1, 1.7, 1.4, 1.3]}}, "log10_rate_per_site_per_second_if_it_were_the_only_reaction": {"r²SCAN+rVV10": [-13.0, -9.1, -6.7, -5.2], "rev-vdW-DF2": [-12.8, -8.9, -6.4, -4.9], "optB88-vdW": [-13.8, -9.7, -7.1, -5.3], "HSE06-D3(BJ)": [-11.5, -8.8, -7.0, -5.7], "spread": [2.3, 0.9, 0.7, 0.8]}}]}, "notes_on_the_results": {"doubts": ["The slab is undoped, so the field of the crystal's spontaneous polarisation isn't screened by carriers. Its lowest empty level lies at its back, which narrows its gap and can take an adsorbate's electron.", "The fragment is taken as given. By r²SCAN+rVV10 at 250 °C and 10 Pa it forms at 10^-11.3 s⁻¹ for each site.", "D3's coefficients for Mo switch near these structures, by a step of about 0.12 eV for each such atom, so HSE06-D3(BJ)'s values are less sure."]}, "run_times": ["r²SCAN+rVV10 relaxation, with the learned potential PET-MAD choosing the steps, 12 runs (144 to 164 atoms): 50 to 611 s each on 16 vCPUs (AMD EPYC, Intel Xeon).", "r²SCAN+rVV10 single point, with a search for lower electronic states, 22 runs (144 to 164 atoms): 96 to 501 s each on 16 vCPUs (AMD EPYC, Intel Xeon).", "r²SCAN+rVV10 relaxation of a molecule in the DFT code, with the learned potential PET-MAD choosing the steps, 3 runs (2 to 20 atoms): 13 to 445 s each on 8 vCPUs (AMD EPYC, Intel Xeon).", "r²SCAN+rVV10 single point of a molecule in the DFT code, with a search for lower electronic states, 3 runs (2 to 20 atoms): 18 to 158 s each on 8 vCPUs (AMD EPYC, Intel Xeon).", "search for the step's paths with the learned potential PET-MAD and D3(BJ), 2 runs (164 atoms): 1,773 to 5,352 s each on 16 vCPUs (AMD EPYC, Intel Xeon).", "first guesses at the step's saddles with the learned potential PET-MAD and D3(BJ), 2 runs (164 atoms): 472 to 495 s each on 16 vCPUs (Intel Xeon).", "searches for saddles and their ends with a learned potential, and not DFT, 6 runs (164 atoms): 10 to 228 s each on one shared H100.", "turning groups about their bonds, with no energies, 2 runs: 2 to 5 s each on 4 vCPUs (AMD EPYC).", "checks of the proposed structures with the learned potential PET-MAD and D3(BJ), 2 runs (164 atoms): 378 to 578 s each on 8 vCPUs (AMD EPYC).", "r²SCAN+rVV10 search for saddles and their ends in the DFT code, with the learned potential PET-MAD choosing the steps, 2 runs (164 atoms): 3,399 to 9,650 s each on 32 vCPUs (Intel Xeon).", "r²SCAN+rVV10 search for saddles and their ends in the DFT code, with the learned potential PET-MAD choosing the steps, 2 runs (164 atoms): 925 to 1,863 s each on 16 vCPUs (AMD EPYC, Intel Xeon).", "anneals by molecular dynamics, and relaxations with a learned potential, and not DFT, 2 runs (144 to 150 atoms): 52 to 61 s each on one shared H100.", "rev-vdW-DF2 single point of a molecule in the DFT code, with a search for lower electronic states, 3 runs (2 to 20 atoms): 10 to 74 s each on 8 vCPUs (AMD EPYC, Intel Xeon).", "optB88-vdW single point of a molecule in the DFT code, with a search for lower electronic states, 3 runs (2 to 20 atoms): 10 to 75 s each on 8 vCPUs (AMD EPYC, Intel Xeon).", "HSE06-D3(BJ) single point of a molecule in the DFT code, with a search for lower electronic states, 2 runs (2 to 14 atoms): 9 to 77 s each on 8 vCPUs (AMD EPYC, Intel Xeon).", "rev-vdW-DF2 single point, with a search for lower electronic states, 4 runs (162 to 164 atoms): 51 to 153 s each on 16 vCPUs (AMD EPYC, Intel Xeon).", "optB88-vdW single point, with a search for lower electronic states, 4 runs (162 to 164 atoms): 48 to 104 s each on 16 vCPUs (AMD EPYC, Intel Xeon).", "HSE06-D3(BJ) single point, with a search for lower electronic states, 4 runs (162 to 164 atoms): 184 to 561 s each on 16 vCPUs (AMD EPYC, Intel Xeon).", "rev-vdW-DF2 single points on 5 structures in the DFT code, with a search for lower electronic states (164 atoms): 440 s on 16 vCPUs (Intel Xeon).", "optB88-vdW single points on 5 structures in the DFT code, with a search for lower electronic states (164 atoms): 896 s on 16 vCPUs (Intel Xeon).", "HSE06-D3(BJ) single points on 5 structures in the DFT code, with a search for lower electronic states (164 atoms): 2,449 s on 16 vCPUs (Intel Xeon).", "ωB97M-V single point of a molecule in the DFT code, with a search for lower electronic states (2 atoms): 25 s on 8 vCPUs (AMD EPYC).", "HSE06-D3(BJ) single point of a molecule in the DFT code, with a search for lower electronic states (20 atoms): 139 s on 16 vCPUs (Intel Xeon).", "ωB97M-V single point of a molecule in the DFT code, with a search for lower electronic states (20 atoms): 132 s on 16 vCPUs (AMD EPYC).", "ωB97M-V single point, with a search for lower electronic states, 3 runs (162 to 164 atoms): 835 to 1,323 s each on 16 vCPUs (AMD EPYC, Intel Xeon).", "rev-vdW-DF2 single points on 4 structures in the DFT code, with a search for lower electronic states (164 atoms): 255 s on 16 vCPUs (AMD EPYC).", "optB88-vdW single points on 4 structures in the DFT code, with a search for lower electronic states (164 atoms): 316 s on 16 vCPUs (Intel Xeon).", "HSE06-D3(BJ) single points on 4 structures in the DFT code, with a search for lower electronic states (164 atoms): 1,960 s on 16 vCPUs (Intel Xeon).", "ωB97M-V single points on 4 structures in the DFT code, with a search for lower electronic states (164 atoms): 2,911 s on 16 vCPUs (AMD EPYC).", "r²SCAN+rVV10 force constants by finite differences in the DFT code, 20 runs (144 to 164 atoms): 130 to 2,043 s each on 16 vCPUs (AMD EPYC, Intel Xeon).", "r²SCAN+rVV10 force constants by finite differences in the DFT code, 3 runs (2 to 20 atoms): 25 to 986 s each on 8 vCPUs (AMD EPYC)."]}